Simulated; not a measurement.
{"formula": "Ru5Ga6", "space_group": "Immm", "property": "electric field gradients and quadrupole couplings", "method": {"name": "r²SCAN", "program": "dft", "known_error": "In our tests on 74 crystals, 83 quadrupole couplings of various elements lay typically 10% from the measured ones, and within 25% four times in five, though small ones can be far off."}, "notes": ["The gradients are for atoms at rest. Vzz is the tensor's principal value of largest size. A coupling is the size of eQVzz/h, for the isotope's tabulated quadrupole moment Q (Stone, IAEA, INDC(NDS)-0833, 2021). A site's number counts its element's sites in the structure's order."], "caution": "Some of these results are doubtful; see the notes after them.", "values": {"sites": {"Ru1": {"Vzz_1e21_V_per_m2": 4.77, "asymmetry": 0.07, "isotope": "101Ru", "quadrupole_coupling_size_MHz": 53.1, "highest_NQR_line_MHz": 15.9}, "Ru2": {"Vzz_1e21_V_per_m2": -2.87, "asymmetry": 0.6, "isotope": "101Ru", "quadrupole_coupling_size_MHz": 31.9, "highest_NQR_line_MHz": 9.02}, "Ru3": {"Vzz_1e21_V_per_m2": 0.85, "asymmetry": 0.03, "isotope": "101Ru", "quadrupole_coupling_size_MHz": 9.42, "highest_NQR_line_MHz": 2.82}, "Ga1": {"Vzz_1e21_V_per_m2": 5.69, "asymmetry": 0.38, "Vzz_axis": "along a", "isotope": "69Ga", "quadrupole_coupling_size_MHz": 23.5, "highest_NQR_line_MHz": 12.0}, "Ga2": {"Vzz_1e21_V_per_m2": 5.0, "asymmetry": 0.02, "Vzz_axis": "towards a neighbouring Ru", "isotope": "69Ga", "quadrupole_coupling_size_MHz": 20.7, "highest_NQR_line_MHz": 10.3}}}, "structure": {"cell": {"a": 4.196, "b": 6.004, "c": 12.551}, "sites": [["Ru", "2a", 0, 0, 0], ["Ru", "4i", 0, 0, 0.3375], ["Ru", "4j", 0.5, 0, 0.1663], ["Ga", "4h", 0, 0.2481, 0.5], ["Ga", "8l", 0, 0.2524, 0.1645]], "relaxed_in": "r²SCAN", "starting_structure": "a calculated one from the Alexandria database"}, "ground_state": {"method": "r²SCAN", "program": "dft", "energy_above_hull_meV_per_atom": 56, "magnetic_order": "none"}, "notes_on_the_results": {"notes": ["By Löwdin's projections, Ga1's p orbital along the axis of Vzz holds 0.61 electrons, and the two across it 0.71 each on average; Ga2's p orbital along the axis of Vzz holds 0.64 electrons, and the two across it 0.72 each on average. These counts move charge from anions to cations, so they compare only between sites with like neighbours, and to about 0.03 electron. In our tests an imbalance of under 0.2 electron followed the gradient poorly.", "At Ru1, Ru2 and Ru3, a coarser mesh of k-points may change the gradient by up to a quarter, or by 0.04 × 10²¹ V/m² where it is small."]}, "run_times": {"this_property": ["r²SCAN single point with electric field gradients (11 atoms, 1,125 k-points): 12 s on 16 vCPUs (AMD EPYC).", "r²SCAN single point with electric field gradients (11 atoms, 540 k-points): 30 s on 4 vCPUs (Intel Xeon).", "r²SCAN single point (11 atoms, 540 k-points): 36 s on 4 vCPUs (Intel Xeon).", "Together these used 7.6 vCPU-minutes."]}}